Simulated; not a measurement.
{"formula": "Rb5As2Br2", "space_group": "Cmce", "property": "magnetic ground state among collinear orders", "method": {"name": "r²SCAN+rVV10", "program": "dft", "known_error": "On insulators without a U in our tests, it told rightly whether a magnet has a net moment or is an antiferromagnet in 124 of 135, missed measured ordered moments by 0.4 μB on average, and gave an order to 9 of 22 that really have none. Its competing phases and elements may have used any of our builds. Put on one zero, their energies agreed within 0.13 meV per atom in nine of ten, but about one magnetic run in fifty ended in another state."}, "notes": ["The moments are spins alone, and a site's is that within a sphere whose radius is about 0.4 of its atom's shortest bond."], "caution": "Some of these results are doubtful; see the notes after them.", "structure": {"cell": {"a": 17.799, "b": 8.672, "c": 8.692}, "sites": [["Rb", "4a", 0, 0, 0], ["Rb", "16g", 0.1398, 0.1748, 0.3266], ["As", "8f", 0, 0.0983, 0.5984], ["Br", "8d", 0.2057, 0, 0]], "relaxed_in": "r²SCAN+rVV10", "starting_structure": "a calculated one from the Alexandria database"}, "values": {"magnetic_order": "antiferromagnetic", "kind_of_order_is_decided_in_this_method": true, "net_moment_μB_per_formula_unit": 0.0, "site_moments_μB": {"As": [0.15, -0.15]}, "list_of_orders": [{"order": "spins opposed in all of the As–As pairs at 5.10 Å and none at 9.21 Å", "energy_meV_per_magnetic_atom": -0.7}, {"order": "the ground state's order (spins opposed in all of the As–As pairs at 5.10 Å and all at 9.21 Å)", "energy_meV_per_magnetic_atom": -0.7}, {"order": "parallel spins", "energy_meV_per_magnetic_atom": 0}, {"order": "spins opposed in none of the As–As pairs at 5.10 Å and all at 9.21 Å", "energy_meV_per_magnetic_atom": 0.2}]}, "ground_state": {"method": "r²SCAN+rVV10", "program": "dft", "energy_above_hull_meV_per_atom": 10}, "notes_on_the_results": {"notes": ["By their coarse meshes of k-points, the list's energies can be several meV off.", "Spins are parallel out to 2.41 Å, and opposed in all of the As–As pairs at 5.08 Å and in none at 7.18 Å. The spins form (001) layers 1.7 to 2.6 Å apart, two up and two down.", "This is the lowest state found from 12 collinear starts. The list's distances and energies, per As, are from rougher runs with fewer k-points, on the structure relaxed from parallel spins. With the two compared states relaxed and with the full k-points, this state lies 2.9 meV per As below parallel spins. The list leaves out the state without moments, which lies at +55.", "In r²SCAN+rVV10, a gap as narrow as this crystal's is often half the real one, or less."]}}